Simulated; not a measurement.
{"formula": "AgMgGaSe3", "space_group": "Cm", "property": "point defect", "of": {"defect": "Mg on Ag's site"}, "method": {"name": "r²SCAN+rVV10 supercell at one k-point, searched from several starting structures in PBEsol, corrected for its size, and set against HSE06's band edges", "program": "VASP 6.6.1, with our DFT code for the band edges and the permittivity, and pydefect 0.10.1 for the correction", "known_error": "This sort of defect wasn't checked systematically, but donors' levels deeper than 0.1 eV were 0.4 eV from measured ones on average, and anion vacancies' 0.6 eV; formation energies were 0.5 eV off for Schottky and Frenkel pairs, nearly all in halides, and a like calculation of neutral oxygen vacancies was 0.8 eV off."}, "notes": ["Charges from +1 to −1 were calculated, in a supercell of 48 atoms whose images lie 10.1 Å apart. There, at one mean-value k-point, away from Γ, VASP relaxed eleven defect structures with PBEsol, and then, with r²SCAN+rVV10, the best at each charge that the defect held. A relaxation stops, often at its first step in the second functional, once it is predicted to gain under 4 meV more in the first or 8 meV in the second, and that gain is counted. One that runs out of steps may have up to 50 meV left. The size correction (after Kumagai and Oba) uses a static permittivity of 8.3 to 9.9 by axis.", "Only the nearest neighbours are listed, so longer bonds may be left out.", "The remaining notes are on the crystal's structure and ground state.", "r²SCAN+rVV10 puts Cu's and Ag's filled d levels too high, so such a compound's gap is typically 0.6 to 1.1 eV too narrow, and can close."], "caution": "Some of these results are doubtful; see the notes after them.", "structure": {"cell": {"a": 13.7, "b": 4.051, "c": 6.013, "beta": 115.65}, "sites": [["Ag", "2a", 0, 0, 0], ["Mg", "2a", 0.3271, 0, 0.3167], ["Ga", "2a", 0.6588, 0, 0.6695], ["Se", "2a", 0.1665, 0, 0.4377], ["Se", "2a", 0.4977, 0, 0.7179], ["Se", "2a", 0.8182, 0, 0.0538]], "relaxed_in": "r²SCAN+rVV10", "starting_structure": "a calculated one, made by putting other elements into a structure from the Materials Project or the Crystallography Open Database and relaxing it with the learned potential PET-OMat"}, "values": {"host_band_gap_eV": 1.3, "stable_charges": [1, 0], "transition_levels": [{"charges": "+1/0", "above_valence_band_eV": 1.27, "below_conduction_band_eV": 0.03, "kind": "shallow donor"}], "formation_energy_with_fermi_level_at_valence_band_top_eV": {"+1": -0.39, "0": 0.88}, "formation_energy_with_fermi_level_in_mid_gap_eV": 0.26, "growth_for_these_energies": {"favours_the_defect": "most", "chemical_potentials_from_elements_at_0_K_eV": {"Mg": -2.35, "Ag": 0.0}, "in_equilibrium_with": ["the phases into which the crystal would decompose, in its place", "elemental Ag", "solid AgGaSe₂ from the Materials Project", "solid MgGa₂Se₄ (structure by analogy)"]}, "opposite_growth": {"chemical_potentials_from_elements_at_0_K_eV": {"Mg": -2.88, "Ag": -0.15}, "in_equilibrium_with": ["the phases into which the crystal would decompose, in its place", "solid MgSe from the Materials Project", "solid AgGaSe₂ from the Materials Project", "solid MgSe₂ from the Materials Project", "solid Ag₉GaSe₆ from the Materials Project"], "adds_to_formation_energy_eV": 0.37}}, "ground_state": {"method": "r²SCAN+rVV10", "program": "our DFT code", "energy_above_hull_meV_per_atom": 37, "magnetic_order": "none"}, "notes_on_the_results": {"notes": ["Aligned by the mean electrostatic potential, HSE06's valence-band top lies 0.36 eV below r²SCAN+rVV10's, and its conduction-band bottom 0.22 eV above r²SCAN+rVV10's, whose gap is 0.71 eV with the supercell's settings. Unless it is said below, a deep level stays put while those edges move, so its depth changes by that edge's shift.", "The level (+1/0) is shallow: no deeper state of its electron was found by a search that began in PBEsol, and a hydrogen-like model with a calculated band mass of 0.16 free-electron masses binds it by roughly 0.028 eV.", "At a charge of +1, it has 4 Se at 2.54 to 2.62 Å, where Ag had 4 Se at 2.64 Å.", "These energies put the crystal 37 meV per atom above its competing phases of other formulas, so it is taken as level with them, which narrows the chemical potentials' range or fixes them.", "At a charge of −1 the extra electrons spread widely from each of the search's usual starting structures that settled in PBEsol, whose conduction band lies too low. So four distorted starting structures were relaxed again at a k-point where that band lies 0.17 eV higher. The lowest structure that kept those electrons localised was relaxed in r²SCAN+rVV10 at the usual k-point, and kept them there too.", "With the Fermi level at the valence-band top, the formation energy is 3.14 eV at a charge of −1. By these runs that charge is never stable, and in a larger cell the defect may not keep it.", "With the Fermi level less than 0.39 eV above the valence-band top its energy is below zero, so it would form until it had pushed the Fermi level back."]}, "run_times": {"this_property": ["Our DFT code, r²SCAN single point, 2 runs (6 atoms): 11 s (64 k-points) and 38 s (243 k-points) on 4 vCPUs (Intel Xeon).", "Our DFT code, r²SCAN single point with band energies, 3 runs (6 atoms): from 9 s (135 k-points, bands at 4 k-points) to 66 s (144 k-points, bands at 283 k-points) on 4 vCPUs, summing to 85 s.", "Our DFT code, HSE06 single point with band energies (6 atoms, 135 k-points, bands at 2 k-points): 62 s on 16 vCPUs (AMD EPYC).", "Our DFT code, r²SCAN DFPT Γ-point phonons, permittivity and Born charges with their ground state (6 atoms, 144 k-points, further k-points of its own for the field's response): 1.7 min on 4 vCPUs (AMD EPYC 9R45).", "pydefect, finite-size charge corrections, 18 runs: 2 to 3 s each on 4 vCPUs (AMD EPYC), summing to 47 s.", "Its runs, timed or not, include those on the perfect crystal, and any on an element, but not those behind its hull of competing phases."]}}